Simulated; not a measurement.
{"formula": "La2NiNpS5", "space_group": "Cmc2_1", "property": "magnetic ground state among collinear orders", "method": {"name": "r²SCAN", "program": "dft", "known_error": "On compounds of Ce, Yb and the actinides in our tests, it told rightly whether a magnet has a net moment or is an antiferromagnet in 29 of 41, and gave moments to 30 of 43 that have no magnetic order."}, "notes": ["The moments are spins alone, and a site's is that within a sphere whose radius is about 0.4 of its atom's shortest bond.", "A label such as S1 counts that element's sites, in the structure's order.", "The values with spin–orbit coupling rest on a further run, with no atom moved and the spins started along c. All the others leave it out. A small change in an actinide's spin doesn't show that the coupling matters little.", "A partly filled 5f shell has several states in r²SCAN, and a calculation can end in one that is up to 0.1 eV per atom above the lowest, with another gap and another ranking of the magnetic orders. In our tests, r²SCAN's volumes for metals with moments on uranium, plutonium or americium ran from 6% too small to 15% too large.", "The moments on neptunium are the spins alone, without the orbital moment, which opposes the spin and is usually as large or larger. The real moments on neptunium, and their order, may be quite different, and in many such metals they vanish.", "Plain r²SCAN's moments in the antiferromagnetic metals that we tested were about right where the measured ones are large, but 1 to 2 μB too high where those are about 2 μB or less. Plain r²SCAN also gives moments, small or large, to many metals that have no magnetic order.", "DFT can miss strong correlation in the 5f bands of neptunium, so the real states at the Fermi level may be quite different.", "Without a U, r²SCAN can turn an insulating sulfide or selenide with moments into a metal, as r²SCAN did GaV₄S₈ in our tests, though most such metals had no gap in HSE06 either."], "caution": "Some of these results are doubtful; see the notes after them.", "values": {"magnetic_order": "antiferromagnetic", "kind_of_order_is_decided_in_this_method": false, "net_moment_μB_per_formula_unit": 0.0, "site_moments_μB": {"Ni": [0.75, -0.75], "Np": [3.49, -3.49], "S1": [0.07, -0.07], "S2": [0.03, -0.03], "S3": [0.04, -0.04], "S5": [0.04, -0.04]}, "with_spin_orbit": {"sizes_of_spin_moments_μB": {"Ni": 0.72, "Np": 3.3}}, "without_it_on_the_same_k_points": {"sizes_of_spin_moments_μB": {"Ni": 0.75, "Np": 3.49}}, "list_of_orders": [{"order": "the ground state's order (spins opposed in all of the Ni–Np pairs at 3.15 Å, all of the Ni–Ni pairs at 6.33 Å and 2/5 of the Ni–Np pairs at 6.40 Å)", "energy_meV_per_magnetic_atom": -20}, {"order": "Ni opposed to Np (spins opposed in all of the Ni–Np pairs at 3.15 Å, none of the Ni–Ni pairs at 6.33 Å and all of the Ni–Np pairs at 6.40 Å) with another filling of the orbitals", "energy_meV_per_magnetic_atom": -20}, {"order": "spins opposed in all of the Ni–Np pairs at 3.15 Å, all of the Ni–Ni pairs at 6.33 Å and 3/5 of the Ni–Np pairs at 6.40 Å", "energy_meV_per_magnetic_atom": -0.2}, {"order": "Ni opposed to Np (spins opposed in all of the Ni–Np pairs at 3.15 Å, none of the Ni–Ni pairs at 6.33 Å and all of the Ni–Np pairs at 6.40 Å)", "energy_meV_per_magnetic_atom": 0}]}, "structure": {"cell": {"a": 3.957, "b": 16.788, "c": 12.118}, "sites": [["La", "4a", 0, 0.1164, 0], ["La", "4a", 0, 0.1164, 0.3464], ["Ni", "4a", 0, 0.4469, 0.0751], ["Np", "4a", 0, 0.1787, 0.677], ["S", "4a", 0, 0.0158, 0.6568], ["S", "4a", 0, 0.3037, 0.3393], ["S", "4a", 0, 0.3163, 0.0151], ["S", "4a", 0, 0.3435, 0.6719], ["S", "4a", 0, 0.4963, 0.4073]], "relaxed_in": "r²SCAN", "starting_structure": "a calculated one from the Alexandria database"}, "ground_state": {"method": "r²SCAN", "program": "dft", "energy_above_hull_meV_per_atom": 65}, "notes_on_the_results": {"notes": ["By their coarse meshes of k-points, the list's energies can be several meV off.", "The magnetic order is undecided, since the lowest states are too close to rank with confidence. One of them has a net moment of 2.9 μB per formula unit, and the values are for another. Spins are opposed in all of the Ni–Np pairs at 3.14 Å and in none of the Ni–Ni pairs at 3.96 Å. The spins form alternating (101) layers, 1.9 Å apart.", "This is the lowest state found from 11 collinear starts. The list's distances and energies, per Ni or Np atom, are from rougher runs with fewer k-points, on the structure relaxed from parallel spins. With the two compared states relaxed and with the full k-points, this state lies 2.0 meV per Ni or Np atom below the state that parallel spins led to. Some spins of a parallel start turned over by themselves, so there is no relaxed parallel state to compare with. The list leaves out further states, from −1.2 up."]}}